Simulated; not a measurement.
{"formula": "La3AlSe6", "space_group": "Cmc2_1", "property": "Bader charges", "method": {"name": "r²SCAN+rVV10, with Bader's analysis of the density", "program": "our DFT code", "known_error": "In our tests on over 100 crystals, our DFT code's and VASP's mean charges of an element differed by 0.01 e in the median, and by about 0.3 e at most, in perchlorates, where our DFT code's match a calculation with all the electrons."}, "notes": ["Sites are numbered by element in the order of the structure's list, and are given only where an element's atoms differ by 0.05 e or more.", "A Bader charge is not an oxidation state: in a salt it's usually smaller, and in an alloy it also counts how the atoms share the space.", "Our own script averages the atoms' charges, and gives any maximum of the density on a bond between two like atoms of a non-metal or metalloid to those atoms.", "The remaining notes are on the crystal's structure and ground state.", "The gap in r²SCAN+rVV10 is typically 20 to 30% too narrow, by our tests."], "structure": {"cell": {"a": 11.627, "b": 14.387, "c": 6.975}, "sites": [["La", "4a", 0, 0.1023, 0], ["La", "8b", 0.1838, 0.3998, 0.0842], ["Al", "4a", 0, 0.3016, 0.6285], ["Se", "4a", 0, 0.2821, 0.2888], ["Se", "4a", 0, 0.4577, 0.7604], ["Se", "8b", 0.1613, 0.0272, 0.2925], ["Se", "8b", 0.163, 0.2379, 0.79]], "relaxed_in": "r²SCAN+rVV10", "starting_structure": "a calculated one from the Alexandria database"}, "values": {"mean_charges_e": {"La": 1.87, "Al": 2.23, "Se": -1.31}, "charges_of_unlike_sites_e": {"Se1": -1.37, "Se2": -1.37, "Se3": -1.19, "Se4": -1.35}, "mean_basin_volumes_Å3": {"La": 22.2, "Al": 6.5, "Se": 36.4}}, "ground_state": {"method": "r²SCAN+rVV10", "program": "our DFT code", "energy_above_hull_meV_per_atom": 24, "magnetic_order": "none"}, "run_times": {"this_property": ["Our DFT code, r²SCAN+rVV10 single point with Bader charges (20 atoms, 64 k-points): 36 s on 16 vCPUs (AMD EPYC)."]}}